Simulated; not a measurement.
{"formula": "AgInS2", "space_group": "I-42d", "property": "point defect", "of": {"defect": "interstitial H"}, "method": {"name": "DD-RSH-CAM supercell at one k-point, with the atoms relaxed from where r²SCAN left them after a search in PBEsol, and corrected for its size, with r²SCAN's changes of energy in a larger supercell of 96 atoms", "program": "VASP 6.6.1, with our DFT code for the band gap and the permittivities, and pydefect 0.10.1 for the correction", "known_error": "Hydrogen's levels were 0.13 eV from measured ones on average in eight semiconductors; those tests had no larger supercell and no relaxation in the hybrid."}, "notes": ["Charges from +1 to −1 were calculated, in a supercell of 48 atoms whose images lie 10.9 Å apart. There, at one mean-value k-point, away from Γ, VASP relaxed 13 defect structures with PBEsol, and then, with r²SCAN, the best at each charge that the defect held. A relaxation stops, often at its first step in the second functional, once it is predicted to gain under 4 meV more in the first or 8 meV in the second, and that gain is counted. One that runs out of steps may have up to 50 meV left. The size correction (after Kumagai and Oba) uses a static permittivity of 9.5 to 10.1 by axis.", "Only its likeliest places were calculated, so a lower one may have been missed. Only the nearest neighbours are listed, so longer bonds may be left out.", "A shallow level's depth isn't the hybrid's own, since the model takes its mass and permittivity from the study in r²SCAN.", "The remaining notes are on the crystal's structure and ground state.", "r²SCAN puts Cu's and Ag's filled d levels too high, so such a compound's gap is typically 0.6 to 1.1 eV too narrow, and can close."], "caution": "Some of these results are doubtful; see the notes after them.", "values": {"host_band_gap_eV": 2.06, "stable_charges": [1, 0], "transition_levels": [{"charges": "+1/0", "above_valence_band_eV": 2.04, "below_conduction_band_eV": 0.02, "kind": "shallow donor"}]}, "structure": {"cell": {"a": 5.897, "c": 11.328}, "sites": [["Ag", "4a", 0, 0, 0], ["In", "4b", 0, 0, 0.5], ["S", "8d", 0.2618, 0.25, 0.125]], "relaxed_in": "r²SCAN", "starting_structure": "a measured one from the Crystallography Open Database"}, "ground_state": {"method": "r²SCAN", "program": "our DFT code", "energy_above_hull_meV_per_atom": 0, "magnetic_order": "none"}, "notes_on_the_results": {"notes": ["VASP then relaxed the perfect cell and four of the defect's structures in DD-RSH-CAM, on the same lattice. The perfect cell's atoms moved by up to 0.03 Å, which gained 0.08 eV, and the defect's structures were given the same moves beforehand. The valence-band top is the perfect cell's highest level, moved by r²SCAN's step from its k-point to the true top. The gap of 2.06 eV is DD-RSH-CAM's by our DFT code on r²SCAN's structure, plus the 0.11 eV by which relaxing widened it at the cell's k-point. DD-RSH-CAM's share of exact exchange falls from 100% at short range to 15% at long range, which is the inverse of the crystal's electronic permittivity, and is half way between at 0.4 Å.", "With r²SCAN, VASP also relaxed the states that are stable or nearly so in a larger supercell, of 96 atoms whose images lie 13.7 Å apart, and corrected them likewise. That changed their energies by 0.00 eV at +1 and +0.05 eV at −1. DD-RSH-CAM wasn't run in that cell, and its energies at those charges are given the same changes.", "As the Fermi level rises through the gap, the defect's charge goes from +1 to 0. (+1/0) is shallow: no deeper state of its electron was found, and a hydrogen-like model with a calculated band mass of 0.15 free-electron masses binds it by roughly 0.022 eV. No negative state was found to be stable in the gap (though the crossing (+1/−1) lies only 0.10 eV inside the conduction band).", "Counting from the valence-band top, the study from r²SCAN's energies, in HSE06's gap of 1.5 eV, has (+1/0) shallow, about 0.022 eV from the conduction-band bottom by a hydrogen-like model.", "At a charge of +1, it has 1 S at 1.35 Å, and one Ag atom has moved 0.8 Å away from it.", "At a charge of −1 it can rearrange, but the best such structure that was found misses being stable by 0.22 eV where it comes nearest: it has 2 In at 2.00 Å.", "The defect's own relaxation in DD-RSH-CAM gained 0.02 eV at +1, 0.03 eV at 0 and 0.02 eV at −1.", "From H₂ gas at 1000 K and 1 bar, whatever else that would form, H⁺ costs −0.16 eV with the Fermi level at the valence-band top.", "These further numbers aren't settled. Another state at a charge of 0 isn't counted, since some of the charge is in a band. If it is counted, then by DD-RSH-CAM's own states, at +1, 0 and −1, (+1/0) lies 0.52 eV inside the conduction band. The energy of so spread an electron depends on the cell. At its one k-point, the perfect crystal's lowest empty level lies 1.00 eV above the conduction-band bottom, and the electron gains up to 0.26 eV by exchange with itself."]}, "run_times": {"this_property": ["Our DFT code, r²SCAN DFPT permittivity and Born charges with their ground state (8 atoms, 147 k-points, further k-points of its own for the field's response): 27 s on 16 vCPUs (AMD EPYC).", "Our DFT code, RPA@r²SCAN dielectric matrix at one q-point with its ground state (8 atoms, 4 k-points, 822 empty bands, 150 eV screening cutoff): 30 s on 16 vCPUs (Intel Xeon).", "Our DFT code, DD-RSH-CAM single point (8 atoms, 75 k-points): 67 s on 16 vCPUs (Intel Xeon).", "Our DFT code, DD-RSH-CAM's screened stand-in single point with band energies (8 atoms, 75 k-points, bands at 2 k-points): 31 s on 16 vCPUs (AMD EPYC).", "Our DFT code, r²SCAN single point (8 atoms, 75 k-points): 8 s on 4 vCPUs (Intel Xeon).", "Our DFT code, HSE06 single point with band energies (8 atoms, 75 k-points, bands at 2 k-points): 42 s on 16 vCPUs (AMD EPYC).", "Our DFT code, r²SCAN single point with band energies (8 atoms, 5×5×5 k-mesh, bands at 4 k-points): 10 s on 4 vCPUs (AMD EPYC).", "Our DFT code, r²SCAN DFPT Γ-point phonons, permittivity and Born charges with their ground state (8 atoms, 147 k-points, further k-points of its own for the field's response): 46 s on 16 vCPUs (Intel Xeon).", "pydefect, finite-size charge corrections, 18 runs: 2 to 3 s each on 4 vCPUs, summing to 38 s.", "Its runs, timed or not, include those on the perfect crystal, and the semilocal search for the defect's structures."]}}